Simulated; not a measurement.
{"formula": "C12H10BiI3N2", "space_group": "P-1", "property": "band gap under pressure", "method": {"name": "r²SCAN+rVV10, from cells of slightly less and more volume with the shape and atoms relaxed, at 0 K", "program": "dft", "known_error": "In our tests of r²SCAN on nine mostly stiff crystals without moments, the gap's dE/d ln V was on average 1.0 eV from the measured one and its dE/dP 7 meV per GPa, though a soft crystal's error per GPa can be many times that."}, "notes": ["Its molecules, chains or layers are only weakly bound to one another, so the modulus, and any slope per GPa, is rough.", "The slopes leave out spin–orbit coupling, which can change them.", "The remaining notes are on the crystal's structure and ground state.", "Without spin–orbit coupling, the gap in r²SCAN+rVV10 of a compound of Pb, Bi or Po can be far wider than the real one, as it is in PbTe and Bi₂Te₃.", "With spin–orbit coupling a gap in r²SCAN+rVV10 is usually too narrow, so it needn't be nearer the real one than the gap without."], "caution": "The crystal's structure or ground state is in some doubt; see the notes after the results.", "structure": {"cell": {"a": 8.984, "b": 9.62, "c": 10.696, "alpha": 66.94, "beta": 85.01, "gamma": 78.1}, "sites": [["N", "2i", 0.1226, 0.0969, 0.2276], ["N", "2i", 0.2093, 0.2665, 0.79], ["H", "2i", 0.0597, 0.7667, 0.7188], ["H", "2i", 0.0507, 0.343, 0.9118], ["H", "2i", 0.0909, 0.4197, 0.2854], ["H", "2i", 0.1983, 0.5252, 0.9308], ["H", "2i", 0.3188, 0.972, 0.1791], ["H", "2i", 0.3269, 0.4925, 0.2763], ["H", "2i", 0.3813, 0.2045, 0.6698], ["H", "2i", 0.4111, 0.6521, 0.8653], ["H", "2i", 0.4838, 0.1496, 0.1733], ["H", "2i", 0.4566, 0.624, 0.3198], ["C", "2i", 0.0604, 0.2206, 0.2554], ["C", "2i", 0.1449, 0.3249, 0.2565], ["C", "2i", 0.1604, 0.3546, 0.8616], ["C", "2i", 0.2433, 0.4557, 0.8722], ["C", "2i", 0.2722, 0.0745, 0.1993], ["C", "2i", 0.3005, 0.3044, 0.2256], ["C", "2i", 0.3455, 0.2764, 0.7279], ["C", "2i", 0.3637, 0.175, 0.1956], ["C", "2i", 0.385, 0.4679, 0.8072], ["C", "2i", 0.3871, 0.4134, 0.231], ["C", "2i", 0.4357, 0.3733, 0.7344], ["C", "2i", 0.47, 0.5768, 0.8158], ["Bi", "2i", 0.0363, 0.0948, 0.7638], ["I", "2i", 0.1534, 0.6573, 0.4554], ["I", "2i", 0.2083, 0.8196, 0.0196], ["I", "2i", 0.263, 0.9922, 0.5897]], "relaxed_in": "r²SCAN+rVV10", "starting_structure": "a measured one from the Crystallography Open Database"}, "values": {"gap_slope_with_pressure_meV_per_GPa": -111, "gap_slope_with_log_volume_eV": 1.23, "least_direct_gap_slope_with_log_volume_eV": 1.13, "hydrostatic_bulk_modulus_GPa": 11.1}, "ground_state": {"method": "r²SCAN+rVV10", "program": "dft", "energy_above_hull_meV_per_atom": 204, "band_gap_eV": 2.13, "band_gap_with_spin_orbit_eV": 1.95, "magnetic_order": "none"}, "notes_on_the_results": {"notes": ["With 2% less and more volume (steps of 0.02 in ln V), and the shape and atoms relaxed, the pressure changes by +0.24 and −0.20 GPa, which is a bulk modulus of 11.1 GPa. Each 1% of volume changes a by 0.15%, b by 0.28% and c by 0.42%, and the angles too.", "The r²SCAN+rVV10 gap changes by −26 meV when squeezed and by +23 meV when stretched, so dE/d ln V is 1.23 eV and dE/dP is −111.1 meV per GPa.", "The least direct gap changes by −24 meV when squeezed and by +22 meV when stretched, so its dE/d ln V is 1.13 eV and its dE/dP is −102.5 meV per GPa.", "The remaining notes are on the crystal's structure and ground state.", "The ground state's band edges weren't searched for again with spin–orbit coupling, so its gap with that may be too wide."]}, "run_times": {"this_property": ["r²SCAN+rVV10 relaxation in a fixed cell, 9 runs (56 atoms, 60 k-points): from 29 s (1 step) to 3.0 min (9 steps) on 16 vCPUs (AMD EPYC), summing to 16 min.", "r²SCAN+rVV10 single point with band energies, 3 runs (56 atoms, 12 k-points): from 28 s (bands at 67 k-points) to 40 s (bands at 68 k-points) on 16 vCPUs (AMD EPYC), summing to 98 s.", "Together these used 4.6 vCPU-hours."]}}